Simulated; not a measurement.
{"formula": "Ce3ZnAlS7", "space_group": "P6_3", "property": "a calculation that gave no result", "of": {"calculation": "a fit to the energies of spin orders", "settings": {"transition": "Curie"}}, "method": {"name": "a fit to the energies of spin orders, for the crystal as relaxed in r²SCAN", "program": "The DFT code for the ground state"}, "notes": ["The remaining notes are on the crystal's structure and ground state.", "r²SCAN leaves the 4f electron of trivalent Ce at the Fermi level, which can make an insulator a metal. A partly filled 4f shell has several states in r²SCAN, and a calculation can end in one that is up to 0.1 eV per atom above the lowest.", "r²SCAN can choose the wrong magnetic order, or give one to a crystal that really has none."], "caution": "The crystal's structure or ground state is in some doubt; see the notes after the results.", "structure": {"cell": {"a": 10.173, "c": 6.102}, "sites": [["Ce", "6c", 0.1392, 0.3757, 0], ["Zn", "2a", 0, 0, 0.0753], ["Al", "2b", "1/3", "2/3", 0.4187], ["S", "2b", "1/3", "2/3", 0.7839], ["S", "6c", 0.0957, 0.2506, 0.5396], ["S", "6c", 0.1018, 0.5816, 0.2702]], "relaxed_in": "r²SCAN", "starting_structure": "a calculated one from the Materials Project"}, "ground_state": {"method": "r²SCAN", "program": "dft", "energy_above_hull_meV_per_atom": 17, "magnetic_order": "ferromagnetic", "kind_of_order_is_decided_in_this_method": false}, "notes_on_the_results": {"notes": ["The calculation in r²SCAN gave no ordering temperature. The couplings were to be fitted to the energies of collinear orders. 14 runs were made, in cells of up to 48 atoms, of which 5 are left out, for moments that changed their sizes or directions. The k-meshes have 24 to 45 points. That leaves too few to fix the couplings, so there are no values. Spins that turn over or change size with their order don't follow a Heisenberg model.", "The remaining notes are on the crystal's structure and ground state.", "The crystal's relaxation moved far from the starting structure.", "The magnetic order is undecided, since the lowest states are too close to rank with confidence.", "Beside the open 4f shell of trivalent Ce, the gap in r²SCAN usually opens at the 4f levels, and one of this size was typically a third of HSE06's in our tests."]}, "run_times": {"this_calculation": ["r²SCAN single point, 14 runs (spin-polarised): from 7.7 min (24 atoms, 45 k-points) to 3.2 h (48 atoms, 24 k-points) on 16 vCPUs (AMD EPYC), summing to 12 h.", "r²SCAN single point, with its SCF unconverged, 2 runs (24 atoms, 45 k-points, spin-polarised): 4.3 to 6.7 min each on 16 vCPUs (AMD EPYC).", "Together these used 199 vCPU-hours."]}}